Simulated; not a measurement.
{"series": "Mn on C's site in diamond, at each charge, as a scatterer of heat", "what_changes": "the charge", "about": "These values are gathered from the members' own records, and the series may have further members that aren't given here. A pair of members is compared in the methods that have both. The methods disagree on it if two put it in opposite orders, each by more than any stated margin, and it's otherwise too close to tell if one is within that margin. Signs are counted likewise. A percentage is null where the mean size is within the margin. Agreement between methods doesn't show that they're right.", "quantities": [{"quantity": "the thermal resistivity that 1e20 defects per cm³ add at 300 K, in m K/kW", "methods_and_checks": ["Each value is from VASP's force constants in that method, our T-matrix for one defect, and phono3py's Boltzmann equation, with our own sum over the three lowest branches. HSE06 and PBEsol take part of their force constants from r²SCAN, so the three aren't independent. Scattering by free carriers is left out, and for dopants that give them the measured added resistivity is typically four times r²SCAN's. For other impurities r²SCAN's is typically off by a factor of 1.6, either way. Both missed our pass mark of 1.5. Defects nearly always lower the conductivity, so the tally of signs says little here."], "members": [{"member": "a charge of +1", "r²SCAN": 1.39, "HSE06": 1.29, "PBEsol": 1.42}, {"member": "a charge of −1", "r²SCAN": 1.33, "HSE06": 1.22, "PBEsol": 1.31}], "agreement": {"all methods": {"on_each_member's_sign": {"agree": 2, "disagree": 0}, "on_each_pair's_order": {"agree": 1, "disagree": 0}}, "HSE06 against r²SCAN": {"on_each_member's_sign": {"agree": 2, "disagree": 0}, "on_each_pair's_order": {"agree": 1, "disagree": 0}, "mean_difference": -0.105, "mean_absolute_difference_as_percent_of_the_mean_size": 7.7, "mean_absolute_difference_in_changes_between_members_as_percent_of_their_mean_size": 16.7}, "PBEsol against r²SCAN": {"on_each_member's_sign": {"agree": 2, "disagree": 0}, "on_each_pair's_order": {"agree": 1, "disagree": 0}, "mean_difference": 0.005, "mean_absolute_difference_as_percent_of_the_mean_size": 1.8, "mean_absolute_difference_in_changes_between_members_as_percent_of_their_mean_size": 83.3}}}, {"quantity": "the fall in the conductivity, as a mean over directions, at 300 K with 1e20 defects per cm³, in per cent", "methods_and_checks": ["Each value is from VASP's force constants in that method, our T-matrix for one defect, and phono3py's Boltzmann equation, with our own sum over the three lowest branches. HSE06 and PBEsol take part of their force constants from r²SCAN, so the three aren't independent. Scattering by free carriers is left out, and for dopants that give them the measured added resistivity is typically four times r²SCAN's. For other impurities r²SCAN's is typically off by a factor of 1.6, either way. Both missed our pass mark of 1.5. Defects nearly always lower the conductivity, so the tally of signs says little here."], "members": [{"member": "a charge of +1", "r²SCAN": 75.9, "HSE06": 76.4, "PBEsol": 75.9}, {"member": "a charge of −1", "r²SCAN": 75.0, "HSE06": 75.4, "PBEsol": 74.5}], "agreement": {"margin": 1.0, "all methods": {"on_each_member's_sign": {"agree": 2, "disagree": 0}, "on_each_pair's_order": {"agree": 0, "disagree": 0, "too_close_to_tell": 1}}, "HSE06 against r²SCAN": {"on_each_member's_sign": {"agree": 2, "disagree": 0}, "on_each_pair's_order": {"agree": 0, "disagree": 0, "too_close_to_tell": 1}, "mean_difference": 0.45, "mean_absolute_difference_as_percent_of_the_mean_size": 0.6, "mean_absolute_difference_in_changes_between_members_as_percent_of_their_mean_size": null}, "PBEsol against r²SCAN": {"on_each_member's_sign": {"agree": 2, "disagree": 0}, "on_each_pair's_order": {"agree": 0, "disagree": 0, "too_close_to_tell": 1}, "mean_difference": -0.25, "mean_absolute_difference_as_percent_of_the_mean_size": 0.3, "mean_absolute_difference_in_changes_between_members_as_percent_of_their_mean_size": null}}}, {"quantity": "the guest's mean stiffness against being moved alone, as a change in per cent from that of the atom that it replaces", "methods_and_checks": ["Each value is from VASP's force constants in that method, our T-matrix for one defect, and phono3py's Boltzmann equation, with our own sum over the three lowest branches. HSE06 and PBEsol take part of their force constants from r²SCAN, so the three aren't independent. Scattering by free carriers is left out, and for dopants that give them the measured added resistivity is typically four times r²SCAN's. For other impurities r²SCAN's is typically off by a factor of 1.6, either way. Both missed our pass mark of 1.5."], "members": [{"member": "a charge of +1", "r²SCAN": -20.0, "HSE06": -27.0, "PBEsol": -23.0}, {"member": "a charge of −1", "r²SCAN": 3.0, "HSE06": -3.0, "PBEsol": -1.0}], "agreement": {"margin": 2.0, "all methods": {"on_each_member's_sign": {"agree": 1, "disagree": 1}, "on_each_pair's_order": {"agree": 1, "disagree": 0}}, "HSE06 against r²SCAN": {"on_each_member's_sign": {"agree": 1, "disagree": 1}, "on_each_pair's_order": {"agree": 1, "disagree": 0}, "mean_difference": -6.5, "mean_absolute_difference_as_percent_of_the_mean_size": 56.5, "mean_absolute_difference_in_changes_between_members_as_percent_of_their_mean_size": 4.3}, "PBEsol against r²SCAN": {"on_each_member's_sign": {"agree": 1, "disagree": 0, "too_close_to_tell": 1}, "on_each_pair's_order": {"agree": 1, "disagree": 0}, "mean_difference": -3.5, "mean_absolute_difference_as_percent_of_the_mean_size": 30.4, "mean_absolute_difference_in_changes_between_members_as_percent_of_their_mean_size": 4.3}}}]}